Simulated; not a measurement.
{"material": "W(110) on AlPO₄(10−12) (berlinite structure)", "family": "metal films on oxides and halides", "design": {"metal": "W(110)", "substrate": "AlPO4(10-12)"}, "interface": "W(110) on AlPO₄(10−12) (berlinite structure)", "metal_structure": "bcc", "model": "A clean film on a clean face, at 0 K. It is strained to a common cell with at least six of its atoms to a layer, and never to a smaller one or a multiple of that, even where the two lattices match, so it usually meets the face at many different sites. The work of adhesion is the work to part them, or twice the metal's surface energy if that is less. The contact angle follows from it by the Young–Dupré equation.", "method": "r²SCAN+rVV10 with PAW, in the DFT code. The learned potential PET-MAD searched for the face's reconstruction and the film's placing, and DFT relaxed the lowest that it found, with the ceramic's lower half held and the film's outer layers rigid. There is no dipole correction. The search had left different reconstructions on the slab's top and its underside, and the film was laid on each. The first is the top's, and the second is the underside's, copied to the top. The work is counted from the more stable interface, which is the second, to the lower of the two bare slabs and of the two free films. The structures, the distances and the work before the sides relax are that interface's. The ceramic's surface energy is that of a slab with the lower of those two reconstructions on both sides, by r²SCAN+rVV10, with its own PAW datasets and a smooth cutoff centred on 540 eV. The metal's surface energy is for the film's own strain, by r²SCAN+rVV10, with its own PAW datasets and a smooth cutoff centred on 330 eV. The crystal was strained in the plane as the film is, and its planes' spacing was relaxed. A slab of eight such planes, with one cell in the plane and so no room to reconstruct, was relaxed, and counted from that crystal. With no strain that method gives 3.91 J/m², against 3.91 at 450 eV in the DFT code. Each material's crystal and the ceramic's surface energy were calculated once beforehand, and aren't among this design's timed runs. The crystals are from the DFT code.", "check_against_measurements": {"summary": "The work of adhesion was compared with published wetting, mostly read at second hand (Harding 1970, Ogino 1973, Li 1992, Gladkikh 2015, and others). Nearly all is of liquid drops, whose works were divided by 0.78, the median ratio of the liquids' measured tensions to the calculated surface energies. On 46 pairs, changes were 0.73 J/m² off, against 0.84 for predicting none, but changes of substrate alone were no better than predicting none, and Fe, Co and Ni on silica came out about 1 J/m² too low. So the least change is supported only for a change of metal. A single contact angle, fitted to all pairs, does better, at 0.60. Pairs that reacted in the laboratory were left out, though some are allowed here, such as Ti on MgO. The angle was not scored, and the height and the barrier are unchecked. Three pairs that were found later, on Y₂O₃ and BaTiO₃, were missed by 0.4 to 0.6 J/m², and leave those figures nearly as they are. Only 16 of the listed crystals were compared, so the rest are unchecked, as are films of Sb, Bi and compounds.", "properties": {"work of adhesion": {"bar": "missed, with an error in a change of 0.73 J/m² where at most 0.45 was allowed, and 73% of signs right where 80% were needed", "least_change_taken_as_resolved": "0.8 J/m²"}}, "failed": {"a work of adhesion's change between two substrates": "an error in a change of 0.68 J/m², against a bar of 0.45 and 0.60 for predicting no change"}}, "caution": "Some of these results are doubtful; see the notes after them.", "work_of_adhesion_J_per_m2": 1.23, "work_to_part_J_per_m2": 1.23, "work_to_part_before_sides_relax_J_per_m2": 3.01, "work_to_part_by_PET_MAD_J_per_m2": 0.75, "given_back_as_sides_relax_J_per_m2": {"film": 0.11, "ceramic": 1.67}, "contact_angle_degrees": 133, "metal_surface_energy_J_per_m2": 3.92, "ceramic_surface_energy_mean_of_both_faces_J_per_m2": 1.08, "first_layer_above_highest_ceramic_atom_angstrom": 1.33, "first_layer_to_nearest_ceramic_atom": {"W–O": {"least_angstrom": 2.05, "mean_angstrom": 2.62, "film_atoms": 18, "film_atoms_near_the_least": 8, "near_means_within_angstrom": 0.35}, "W–Al": {"least_angstrom": 2.74, "mean_angstrom": 3.48, "film_atoms": 18, "film_atoms_near_the_least": 6, "near_means_within_angstrom": 0.35}, "W–P": {"least_angstrom": 3.19, "mean_angstrom": 3.66, "film_atoms": 18, "film_atoms_near_the_least": 7, "near_means_within_angstrom": 0.35}}, "in_the_top_angstrom_of_a_cell_of_the_bare_face": "5 O, for the reconstruction under the film", "area_angstrom2": 135.0, "film_principal_strains": [0.0316, 0.0287], "angle_as_laid_between_film_shortest_in_plane_bond_and_face_shortest_repeat_degrees": 15.8, "k_mesh": [3, 2, 1], "electron_barrier_with_HSE06_edges_eV": 3.21, "ceramic_HSE06_gap_on_its_mesh_eV": 7.84, "barrier_range_over_the_middle_atoms_eV": 0.8, "barrier_definition": "The bulk's HSE06 conduction edge, lined up on the electrostatic potential at the slab's middle atoms, less the slab's r²SCAN+rVV10 Fermi level. The range is the span of those atoms' line-ups. That span is between single sites of a thin, relaxed slab, and isn't the mean's error. In 173 test designs the innermost atoms alone moved the mean by at most about 0.25 eV.", "crystals": ["AlPO₄ is indexed in P3221, with a = 4.892 Å, c = 10.889 Å, as DFT relaxed it. It started from the Crystallography Open Database's entry 9006404, which PET-MAD relaxed first."], "structure_relaxed_by_PET_MAD": {"cell_angstrom": [[-3.269, 9.221, 0.0], [-13.004, -4.611, 0.0], [0.0, 0.0, 28.372]], "elements": ["O", "O", "O", "O", "Al", "Al", "P", "P", "O", "O", "O", "O", "O", "O", "O", "O", "Al", "Al", "P", "P", "O", "O", "O", "O", "O", "O", "O", "O", "P", "P", "Al", "Al", "O", "O", "O", "O", "O", "O", "O", "O", "Al", "Al", "P", "P", "O", "O", "O", "O", "O", "O", "O", "O", "Al", "Al", "P", "P", "O", "O", "O", "O", "O", "O", "O", "O", "P", "P", "Al", "Al", "O", "O", "O", "O", "O", "O", "O", "O", "Al", "Al", "P", "P", "O", "O", "O", "O", "O", "O", "O", "O", "Al", "Al", "P", "P", "O", "O", "O", "O", "O", "O", "O", "O", "P", "P", "Al", "Al", "O", "O", "O", "O", "W", "W", "W", "W", "W", "W", "W", "W", "W", "W", "W", "W", "W", "W", "W", "W", "W", "W", "W", "W", "W", "W", "W", "W", "W", "W", "W", "W", "W", "W", "W", "W", "W", "W", "W", "W", "W", "W", "W", "W", "W", "W", "W", "W", "W", "W", "W", "W", "W", "W", "W", "W", "W", "W", "W", "W", "W", "W", "W", "W", "W", "W", "W", "W", "W", "W", "W", "W", "W", "W", "W", "W"], "positions_angstrom": [[-1.717, 0.103, 5.5], [-3.352, 4.713, 5.5], [-8.666, -0.375, 5.698], [-10.301, 4.235, 5.698], [-10.153, 0.272, 6.578], [-11.788, 4.882, 6.578], [-2.865, 0.334, 6.524], [-4.5, 4.944, 6.524], [-6.642, 1.108, 6.206], [-8.277, 5.719, 6.206], [-12.234, -3.357, 6.301], [-13.869, 1.254, 6.301], [-3.799, -0.872, 6.6], [-5.434, 3.738, 6.6], [-11.198, -1.119, 6.672], [-12.832, 3.491, 6.672], [-2.089, 4.764, 6.848], [-0.454, 0.154, 6.848], [-7.737, 0.216, 6.794], [-9.371, 4.827, 6.794], [-3.781, 1.554, 6.367], [-5.415, 6.164, 6.367], [-9.745, -3.112, 6.532], [-11.379, 1.498, 6.532], [-1.946, 0.547, 7.758], [-3.58, 5.157, 7.758], [-8.841, 1.001, 7.563], [-10.476, 5.611, 7.563], [-11.101, -2.605, 7.008], [-12.735, 2.006, 7.008], [-5.375, 2.04, 6.966], [-7.01, 6.65, 6.966], [-7.082, -0.817, 7.722], [-8.716, 3.793, 7.722], [-1.296, 3.596, 7.93], [-2.931, 8.206, 7.93], [-11.295, -2.778, 8.524], [-12.93, 1.833, 8.524], [-5.792, 1.951, 8.684], [-7.426, 6.562, 8.684], [-7.218, -1.161, 9.461], [-8.853, 3.45, 9.461], [-1.533, 3.453, 9.464], [-3.167, 8.063, 9.464], [-3.398, -0.469, 9.555], [-5.032, 4.142, 9.555], [-10.554, -0.31, 9.564], [-12.188, 4.3, 9.564], [-2.412, 2.233, 9.752], [-4.046, 6.844, 9.752], [-8.168, -2.576, 9.836], [-9.802, 2.034, 9.836], [-11.553, -1.703, 9.888], [-13.188, 2.907, 9.888], [-5.867, 2.903, 9.888], [-7.502, 7.514, 9.888], [-0.629, 0.097, 9.94], [-2.264, 4.707, 9.94], [-8.152, 0.145, 10.212], [-9.79, 4.751, 10.225], [-13.201, -1.275, 10.18], [-14.834, 3.339, 10.17], [-5.665, -1.306, 10.222], [-7.299, 3.291, 10.24], [-9.606, 0.608, 10.378], [-11.246, 5.222, 10.389], [-2.24, 0.597, 10.214], [-3.89, 5.212, 10.23], [-5.189, 2.132, 11.016], [-6.892, 6.769, 11.079], [-10.945, -2.617, 11.25], [-12.783, 2.117, 11.431], [-9.975, 0.517, 11.885], [-11.616, 5.132, 11.893], [-2.508, 0.506, 11.968], [-4.346, 5.201, 11.961], [-5.534, 1.906, 12.661], [-7.264, 6.568, 12.738], [-11.428, -2.689, 12.689], [-12.993, 2.032, 12.933], [-1.772, 2.592, 13.182], [-3.552, 7.384, 12.885], [-7.545, -1.787, 12.954], [-8.912, 2.716, 12.886], [-12.352, -3.892, 12.89], [-13.767, 0.76, 13.324], [-6.632, 0.547, 12.805], [-8.191, 5.1, 12.975], [-9.958, 1.363, 13.451], [-8.47, -3.268, 13.486], [-2.582, 1.301, 13.252], [-4.305, 6.091, 13.189], [-12.119, -1.374, 13.038], [-13.784, 3.236, 13.492], [-5.042, -1.339, 13.192], [-6.434, 3.325, 13.122], [-10.216, -2.854, 13.647], [-11.6, 2.064, 13.636], [-4.055, 1.695, 13.54], [-5.771, 6.446, 13.666], [-6.463, -0.836, 13.404], [-7.883, 3.684, 13.413], [-13.578, -0.919, 13.907], [-15.456, 3.822, 13.795], [-2.164, 0.376, 14.429], [-3.645, 5.332, 14.346], [-7.931, 3.632, 14.993], [-6.592, -0.624, 14.968], [-6.817, 15.247, 16.275], [-6.663, 12.399, 16.374], [-6.395, 9.609, 16.304], [-6.258, 6.788, 16.355], [-9.324, 12.965, 16.371], [-9.147, 10.321, 16.366], [-8.852, 7.425, 16.416], [-8.912, 4.837, 16.387], [-11.938, 11.079, 16.241], [-11.736, 8.442, 16.239], [-11.458, 5.42, 16.285], [-14.626, 11.884, 16.242], [-14.34, 9.064, 16.296], [-14.149, 6.294, 16.222], [-14.053, 3.443, 16.285], [-17.063, 9.806, 16.34], [-3.816, 11.69, 16.395], [-3.689, 8.776, 16.272], [-2.263, 7.033, 18.442], [-5.368, 13.435, 18.43], [-5.169, 10.586, 18.444], [-4.996, 7.782, 18.444], [-8.075, 14.185, 18.431], [-7.863, 11.351, 18.466], [-7.691, 8.54, 18.482], [-7.489, 5.713, 18.464], [-10.596, 12.131, 18.448], [-10.435, 9.328, 18.427], [-10.252, 6.527, 18.466], [-13.328, 12.897, 18.439], [-13.142, 10.096, 18.43], [-12.937, 7.262, 18.398], [-12.768, 4.447, 18.425], [-15.828, 10.864, 18.418], [-15.63, 8.036, 18.446], [-15.446, 5.214, 18.412], [-6.81, 15.208, 20.636], [-6.624, 12.39, 20.636], [-6.439, 9.573, 20.636], [-6.253, 6.755, 20.636], [-9.337, 13.159, 20.636], [-9.151, 10.341, 20.636], [-8.965, 7.524, 20.636], [-8.779, 4.706, 20.636], [-11.863, 11.11, 20.636], [-11.677, 8.292, 20.636], [-11.492, 5.475, 20.636], [-14.575, 11.878, 20.636], [-14.389, 9.061, 20.636], [-14.204, 6.243, 20.636], [-14.018, 3.426, 20.636], [-17.102, 9.829, 20.636], [-3.912, 11.622, 20.636], [-3.726, 8.804, 20.636], [-2.278, 7.012, 22.872], [-5.361, 13.415, 22.872], [-5.175, 10.598, 22.872], [-4.99, 7.78, 22.872], [-8.073, 14.183, 22.872], [-7.888, 11.366, 22.872], [-7.702, 8.548, 22.872], [-7.516, 5.731, 22.872], [-10.6, 12.134, 22.872], [-10.414, 9.317, 22.872], [-10.228, 6.499, 22.872], [-13.312, 12.903, 22.872], [-13.126, 10.085, 22.872], [-12.94, 7.268, 22.872], [-12.755, 4.45, 22.872], [-15.838, 10.854, 22.872], [-15.653, 8.036, 22.872], [-15.467, 5.218, 22.872]]}, "structure_relaxed_by_DFT": {"cell_angstrom": [[-3.269, 9.221, 0.0], [-13.004, -4.611, 0.0], [0.0, 0.0, 28.372]], "elements": ["O", "O", "O", "O", "Al", "Al", "P", "P", "O", "O", "O", "O", "O", "O", "O", "O", "Al", "Al", "P", "P", "O", "O", "O", "O", "O", "O", "O", "O", "P", "P", "Al", "Al", "O", "O", "O", "O", "O", "O", "O", "O", "Al", "Al", "P", "P", "O", "O", "O", "O", "O", "O", "O", "O", "Al", "Al", "P", "P", "O", "O", "O", "O", "O", "O", "O", "O", "P", "P", "Al", "Al", "O", "O", "O", "O", "O", "O", "O", "O", "Al", "Al", "P", "P", "O", "O", "O", "O", "O", "O", "O", "O", "Al", "Al", "P", "P", "O", "O", "O", "O", "O", "O", "O", "O", "P", "P", "Al", "Al", "O", "O", "O", "O", "W", "W", "W", "W", "W", "W", "W", "W", "W", "W", "W", "W", "W", "W", "W", "W", "W", "W", "W", "W", "W", "W", "W", "W", "W", "W", "W", "W", "W", "W", "W", "W", "W", "W", "W", "W", "W", "W", "W", "W", "W", "W", "W", "W", "W", "W", "W", "W", "W", "W", "W", "W", "W", "W", "W", "W", "W", "W", "W", "W", "W", "W", "W", "W", "W", "W", "W", "W", "W", "W", "W", "W"], "positions_angstrom": [[-1.717, 0.103, 5.5], [-3.352, 4.713, 5.5], [-8.666, -0.375, 5.698], [-10.301, 4.235, 5.698], [-10.153, 0.272, 6.578], [-11.788, 4.882, 6.578], [-2.865, 0.334, 6.524], [-4.5, 4.944, 6.524], [-6.642, 1.108, 6.206], [-8.277, 5.719, 6.206], [-12.234, -3.357, 6.301], [-13.869, 1.254, 6.301], [-3.799, -0.872, 6.6], [-5.434, 3.738, 6.6], [-11.198, -1.119, 6.672], [-12.832, 3.491, 6.672], [-2.089, 4.764, 6.848], [-0.454, 0.154, 6.848], [-7.737, 0.216, 6.794], [-9.371, 4.827, 6.794], [-3.781, 1.554, 6.367], [-5.415, 6.164, 6.367], [-9.745, -3.112, 6.532], [-11.379, 1.498, 6.532], [-1.946, 0.547, 7.758], [-3.58, 5.157, 7.758], [-8.841, 1.001, 7.563], [-10.476, 5.611, 7.563], [-11.101, -2.605, 7.008], [-12.735, 2.006, 7.008], [-5.375, 2.04, 6.966], [-7.01, 6.65, 6.966], [-7.082, -0.817, 7.722], [-8.716, 3.793, 7.722], [-1.296, 3.596, 7.93], [-2.931, 8.206, 7.93], [-11.295, -2.778, 8.524], [-12.93, 1.833, 8.524], [-5.792, 1.951, 8.684], [-7.426, 6.562, 8.684], [-7.218, -1.161, 9.461], [-8.853, 3.45, 9.461], [-1.533, 3.453, 9.464], [-3.167, 8.063, 9.464], [-3.398, -0.469, 9.555], [-5.032, 4.142, 9.555], [-10.554, -0.31, 9.564], [-12.188, 4.3, 9.564], [-2.412, 2.233, 9.752], [-4.046, 6.844, 9.752], [-8.168, -2.576, 9.836], [-9.802, 2.034, 9.836], [-11.553, -1.703, 9.888], [-13.188, 2.907, 9.888], [-5.867, 2.903, 9.888], [-7.502, 7.514, 9.888], [-0.629, 0.097, 9.94], [-2.264, 4.707, 9.94], [-8.159, 0.144, 10.204], [-9.792, 4.755, 10.208], [-13.198, -1.272, 10.166], [-14.83, 3.348, 10.153], [-5.665, -1.295, 10.199], [-7.298, 3.303, 10.214], [-9.611, 0.611, 10.395], [-11.248, 5.225, 10.402], [-2.245, 0.594, 10.228], [-3.894, 5.212, 10.24], [-5.194, 2.128, 11.009], [-6.9, 6.769, 11.077], [-10.918, -2.629, 11.216], [-12.827, 2.12, 11.435], [-9.986, 0.546, 11.891], [-11.611, 5.145, 11.895], [-2.555, 0.475, 11.947], [-4.36, 5.206, 11.94], [-5.54, 1.952, 12.674], [-7.274, 6.61, 12.754], [-11.424, -2.691, 12.652], [-13.003, 2.061, 12.951], [-1.75, 2.584, 13.044], [-3.578, 7.416, 12.787], [-7.566, -1.743, 12.917], [-8.913, 2.777, 12.774], [-12.363, -3.884, 12.82], [-13.728, 0.77, 13.372], [-6.648, 0.597, 12.791], [-8.212, 5.154, 12.975], [-9.937, 1.446, 13.467], [-8.457, -3.249, 13.524], [-2.583, 1.318, 13.211], [-4.305, 6.126, 13.15], [-12.115, -1.368, 12.965], [-13.823, 3.246, 13.499], [-5.058, -1.283, 13.128], [-6.437, 3.403, 13.013], [-10.233, -2.86, 13.621], [-11.602, 2.157, 13.614], [-4.037, 1.766, 13.501], [-5.765, 6.472, 13.64], [-6.482, -0.8, 13.358], [-7.887, 3.721, 13.338], [-13.58, -0.953, 13.862], [-15.509, 3.841, 13.763], [-2.156, 0.394, 14.377], [-3.605, 5.378, 14.276], [-7.897, 3.583, 14.914], [-6.592, -0.607, 14.93], [-6.808, 15.175, 16.238], [-6.659, 12.36, 16.348], [-6.374, 9.58, 16.259], [-6.231, 6.752, 16.276], [-9.362, 12.996, 16.31], [-9.116, 10.287, 16.311], [-8.875, 7.406, 16.338], [-8.883, 4.772, 16.287], [-12.002, 11.026, 16.147], [-11.699, 8.302, 16.209], [-11.43, 5.433, 16.231], [-14.605, 11.829, 16.148], [-14.32, 9.033, 16.291], [-14.131, 6.279, 16.172], [-14.025, 3.405, 16.228], [-17.087, 9.795, 16.265], [-3.806, 11.671, 16.32], [-3.655, 8.791, 16.223], [-2.261, 7.008, 18.376], [-5.351, 13.407, 18.378], [-5.166, 10.549, 18.394], [-4.982, 7.744, 18.374], [-8.063, 14.158, 18.393], [-7.865, 11.331, 18.406], [-7.685, 8.505, 18.405], [-7.499, 5.687, 18.39], [-10.581, 12.103, 18.381], [-10.416, 9.295, 18.368], [-10.22, 6.488, 18.406], [-13.308, 12.865, 18.353], [-13.121, 10.05, 18.371], [-12.922, 7.227, 18.361], [-12.749, 4.407, 18.368], [-15.832, 10.845, 18.361], [-15.636, 7.998, 18.387], [-15.434, 5.188, 18.356], [-6.795, 15.178, 20.572], [-6.61, 12.361, 20.572], [-6.424, 9.543, 20.572], [-6.238, 6.726, 20.572], [-9.322, 13.129, 20.572], [-9.136, 10.312, 20.572], [-8.95, 7.494, 20.572], [-8.764, 4.676, 20.572], [-11.848, 11.08, 20.572], [-11.662, 8.262, 20.572], [-11.477, 5.445, 20.572], [-14.56, 11.848, 20.572], [-14.375, 9.031, 20.572], [-14.189, 6.213, 20.572], [-14.003, 3.396, 20.572], [-17.087, 9.799, 20.572], [-3.898, 11.592, 20.572], [-3.712, 8.775, 20.572], [-2.263, 6.982, 22.807], [-5.346, 13.385, 22.807], [-5.161, 10.568, 22.807], [-4.975, 7.75, 22.807], [-8.058, 14.154, 22.807], [-7.873, 11.336, 22.807], [-7.687, 8.519, 22.807], [-7.501, 5.701, 22.807], [-10.585, 12.105, 22.807], [-10.399, 9.287, 22.807], [-10.213, 6.47, 22.807], [-13.297, 12.873, 22.807], [-13.111, 10.056, 22.807], [-12.926, 7.238, 22.807], [-12.74, 4.42, 22.807], [-15.824, 10.824, 22.807], [-15.638, 8.006, 22.807], [-15.452, 5.189, 22.807]]}, "notes_on_the_results": {"warnings": ["The ceramic's top, from which the height is taken, is at its highest O, and 0.63 Å above the bare face's. Of the atoms in its outer 1 Å, 7 of 12 O have risen by 0.13 to 0.63 Å, 4 of 4 Al have risen by 0.52 to 0.63 Å and 2 of 12 O have sunk by 0.44 to 0.63 Å. The rest have kept their heights within 0.1 Å.", "Relaxed from where they part, the two sides would give 1.33 J/m². The work to part is less, since a side lies lower when it's relaxed as it was first made.", "The face's reconstructions come from short searches, so the film or the bare face may prefer yet another.", "To fit the cell, the film's area is enlarged by over 5%. The metal's surface energy is that strained film's. The comparison with measurements used unstrained ones, so it doesn't test this one.", "The work to part, the contact angle and any cap on the work of adhesion are the strained film's too. A thick film or a drop would shed the strain, and its values would need a less strained cell."]}, "run_times": ["search of a film's placings with PET-MAD (180 atoms): 389 s on 16 vCPUs (AMD EPYC).", "r²SCAN+rVV10 relaxation of a slab, 6 runs (72 to 180 atoms): 53 to 999 s each on 16 vCPUs (AMD EPYC, Intel Xeon).", "r²SCAN+rVV10 single point of a bare slab, 2 runs (108 atoms): 54 to 91 s each on 16 vCPUs (Intel Xeon).", "r²SCAN+rVV10 single point of a bare film in the DFT code, 2 runs (72 atoms): 54 to 111 s each on 16 vCPUs (AMD EPYC, Intel Xeon).", "r²SCAN+rVV10 single point of a joined cell, 2 runs (180 atoms): 114 to 118 s each on 16 vCPUs (AMD EPYC, Intel Xeon).", "r²SCAN+rVV10 single point of a crystal (18 atoms): 4 s on 16 vCPUs (AMD EPYC).", "HSE06 single point of a crystal (18 atoms): 16 s on 16 vCPUs (Intel Xeon).", "search of a film's placings with PET-MAD (180 atoms): 537 s on 16 vCPUs (AMD EPYC).", "r²SCAN+rVV10 relaxation of a joined cell (180 atoms): 811 s on 16 vCPUs (Intel Xeon).", "r²SCAN+rVV10 relaxation of a bare slab, 3 runs (108 atoms): 112 to 2,604 s each on 16 vCPUs (AMD EPYC, Intel Xeon).", "r²SCAN+rVV10 relaxation of a bare film in the DFT code, 2 runs (72 atoms): 99 to 189 s each on 16 vCPUs (AMD EPYC, Intel Xeon).", "r²SCAN+rVV10 relaxation of a metal's crystal and slab, 2 runs (8 atoms): 17 to 21 s each on 16 vCPUs (AMD EPYC)."]}